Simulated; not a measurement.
{"formula": "Cs2NaBiCl6", "space_group": "Fm-3m", "property": "relaxed structure and ground state", "method": {"name": "r²SCAN+D4", "program": "dft", "in_general": "The crystal is relaxed with density functional theory in a plane-wave PAW code, using r²SCAN+D4, with spin. That is r²SCAN, a meta-GGA functional, with the D4 correction for dispersion forces. DFT starts from a learned potential's guess (PET-MAD or PET-OMat) where that lies near the starting structure, and from the starting structure too where the guess goes far. A few collinear magnetic orders are tried wherever a moment survives, and the relaxation keeps the starting symmetry unless such an order lowers it. All this is at 0 K, for perfectly ordered crystals, without zero-point energy, spin–orbit coupling or a Hubbard U. D4 adds an attraction between pairs of atoms, whose strength goes by their elements, their numbers of neighbours and their estimated charges, and a term for triples. For many elements the pairs' strength can change abruptly with the number of neighbours, which put steps of up to 40 meV per atom in the energies of their measured crystals as we scaled the cells. Such steps turned up with Be, Na, Mg, K, Ca, Cr, Mn, Fe, Co, Ni, Rb, Sr, Tc, Ru, Pd, In, Sn, Cs, Ba, Eu, Re, Os, Tl and Pb, though seldom with some of them. Smaller ones, of up to about 7 meV per atom, also turned up with some of the other elements, most often Mo and W.", "caveats": ["Spin–orbit coupling, which is left out, may narrow this gap. In our tests on 266 insulators with bismuth, pooled over methods from PBE and r²SCAN to hybrids and G₀W₀, it took 0.45 eV off the gap in the median, and up to 1.7."]}, "notes": ["The dispersion term of r²SCAN+D4 can change abruptly with an atom's number of neighbours. As we scaled measured crystals' cells, this put steps of up to 18 meV per atom in the energies of some with Na, and of up to 5 meV per atom in the energies of some with Cs. We didn't check this crystal or its elements' references for such a step. One could make its cell and energy wrong."], "values": {"volume_Å3_per_atom": 31.75, "density_g_per_cm3": 3.72, "formation_energy_eV_per_atom": -1.913, "band_gap_eV": 4.19, "least_direct_gap_eV": 4.36, "magnetic_order": "none"}, "structure": {"cell": {"a": 10.829}, "sites": [["Cs", "8c", 0.25, 0.25, 0.25], ["Na", "4a", 0, 0, 0], ["Bi", "4b", 0.5, 0.5, 0.5], ["Cl", "24e", 0.2509, 0, 0]], "relaxed_in": "r²SCAN+D4", "starting_structure": "a measured one from the Crystallography Open Database", "before_relaxation": {"space_group": "Fm-3m", "cell": {"a": 10.843}, "sites": [["Cs", "8c", 0.25, 0.25, 0.25], ["Na", "4a", 0, 0, 0], ["Bi", "4b", 0.5, 0.5, 0.5], ["Cl", "24e", 0.2523, 0, 0]]}}, "measured": ["Measured at 298 K: a = 10.843 Å (Majher et al., Chemistry of Materials, 2019; COD 4002957). The relaxed volume is 0.4% smaller. In the measured cell, the relaxed fractional coordinates put every atom within 0.02 Å of its measured place."], "notes_on_the_results": {"notes": ["Relaxed Cs₂NaBiCl₆: space group Fm-3m, 10 atoms in the primitive cell, 31.75 Å³ per atom, 3.72 g/cm³", "Neighbours: Cs has 12 Cl at 3.83 Å [CsCl₁₂ cuboctahedron]. Na has 6 Cl at 2.72 Å [NaCl₆ octahedron]. Bi has 6 Cl at 2.70 Å [BiCl₆ octahedron]. Cl has 1 Bi at 2.70 Å, 1 Na at 2.72 Å and 4 Cs at 3.83 Å.", "Formation energy: −1.913 eV per atom, from bcc Cs (space group Im-3m), bcc Na (space group Im-3m), rhombohedral Bi (space group R-3m) and Cl₂ molecules.", "Magnetism: no moments survive from a start with parallel spins.", "Band gap (r²SCAN+D4): 4.19 eV, indirect, from W to L. The least direct gap is 4.36 eV, at L. Spin–orbit coupling, which is left out, may narrow this gap. In our tests on 266 insulators with bismuth, pooled over methods from PBE and r²SCAN to hybrids and G₀W₀, it took 0.45 eV off the gap in the median, and up to 1.7."]}, "run_times": {"this_calculation": ["r²SCAN+D4 single point, 2 runs (10 atoms): 5 s (3×3×3 k-mesh, spin-polarised) and 5 s (5×5×5 k-mesh) on 4 vCPUs (AMD EPYC).", "r²SCAN+D4 relaxation (10 atoms, 3×3×3 k-mesh, 5 steps): 7 s on 4 vCPUs (AMD EPYC).", "r²SCAN+D4 single point with band energies, 2 runs (10 atoms, 3×3×3 k-mesh): 5 s (bands at 13 k-points) and 6 s (bands at 22 k-points) on 4 vCPUs (AMD EPYC).", "Together these used 1.9 vCPU-minutes."]}}